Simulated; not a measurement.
{"formula": "P4ON6", "space_group": "Pnnm", "property": "point defect", "of": {"defect": "O on N's site", "site": ["N", "8h", 0.1754, 0.8795, 0.2986]}, "method": {"name": "HSE06 supercell at one k-point, with the atoms held where r²SCAN left them after a search in PBEsol, and corrected for its size", "program": "VASP 6.6.1, with our DFT code for the band gap and the permittivities, and pydefect 0.10.1 for the correction", "known_error": "This sort of defect wasn't checked systematically, but donors' levels deeper than 0.1 eV were 0.3 eV from measured ones on average, and anion vacancies' 0.5 eV."}, "notes": ["Only the nearest neighbours are listed, so longer bonds may be left out.", "The remaining notes are on the crystal's structure and ground state.", "The gap in r²SCAN is typically 20 to 30% too narrow, by our tests."], "caution": "Some of these results are doubtful; see the notes after them.", "values": {"host_band_gap_eV": 6.02, "stable_charges": [1, -1], "transition_levels": [{"charges": "+1/-1", "above_valence_band_eV": 3.43, "below_conduction_band_eV": 2.59}]}, "structure": {"cell": {"a": 6.115, "b": 6.859, "c": 6.839}, "sites": [["P", "4e", 0, 0, 0.1859], ["P", "4g", 0.2057, 0.36, 0], ["O", "2c", 0, 0.5, 0], ["N", "4g", 0.1021, 0.137, 0], ["N", "8h", 0.1754, 0.8795, 0.2986]], "relaxed_in": "r²SCAN", "starting_structure": "a calculated one from the Materials Project"}, "ground_state": {"method": "r²SCAN", "program": "our DFT code", "energy_above_hull_meV_per_atom": 0, "magnetic_order": "none"}, "notes_on_the_results": {"notes": ["Charges from +1 to −1 were calculated, in a supercell of 88 atoms whose images lie 11.5 Å apart. There, at one mean-value k-point, away from Γ, VASP relaxed 14 defect structures with PBEsol, and then, with r²SCAN, the best at each charge that the defect held. A relaxation stops, often at its first step in the second functional, once it is predicted to gain under 4 meV more in the first or 8 meV in the second, and that gain is counted. One that runs out of steps may have up to 50 meV left. The size correction (after Kumagai and Oba) uses a static permittivity of 6.0 to 7.6 by axis. Of two sites it is on the one that is lowest at a charge of +1, by 1.08 eV in PBEsol. Its other charges were started only there, and on another site its levels may differ.", "VASP then ran HSE06 on three of the defect's structures and on the perfect cell, with the atoms held. Those are the states that were stable in r²SCAN or might become so, and the hybrid hasn't tested any other charge. The valence-band top is the perfect cell's highest level, moved by r²SCAN's step from its k-point to the true top, and the gap of 6.0 eV is HSE06's by our DFT code.", "As the Fermi level rises through the gap, the defect's charge goes from +1 to −1. (+1/−1) lies 3.43 eV above the valence-band top and 2.59 eV below the conduction-band bottom. It takes more than one electron at once (negative U), and there the charge 0 lies 0.68 eV higher.", "Counting from the valence-band top, the study from r²SCAN's energies, in the same gap, has (+1/−1) at 3.38 eV.", "At a charge of +1, it has 2 P at 1.61 Å, where N had 2 P at 1.56 Å. At a charge of −1, it has 1 P at 1.46 Å, where N had 2 P at 1.56 Å (of which 1 P is now 2.63 Å away), and lies 1.1 Å off the site, and one O atom has moved 0.8 Å away from the defect's site.", "HSE06 often makes so wide a gap too narrow, by a few tenths of an eV or, in the widest, by over 2 eV, so levels may lie further from one edge or both than is given, and one just inside the true gap may be missed."]}, "run_times": {"this_property": ["Our DFT code, r²SCAN single point (22 atoms, 36 k-points): 8 s on 4 vCPUs (AMD EPYC).", "Our DFT code, HSE06 single point with band energies (22 atoms, 3×3×3 k-mesh, bands at 7 k-points): 84 s on 16 vCPUs (AMD EPYC).", "Our DFT code, r²SCAN single point with band energies (22 atoms, 90 k-points, bands at 4 k-points): 13 s on 4 vCPUs (AMD EPYC).", "Our DFT code, r²SCAN DFPT Γ-point phonons, permittivity and Born charges with their ground state (22 atoms, 36 k-points, further k-points of its own for the field's response): 30 s on 16 vCPUs (AMD EPYC).", "pydefect, finite-size charge corrections, 14 runs: 2 s each on 4 vCPUs (AMD EPYC), summing to 28 s.", "Its runs, timed or not, include those on the perfect crystal, and the semilocal search for the defect's structures."]}}